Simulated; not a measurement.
{"formula": "Mo2SeS3", "space_group": "P-6m2", "property": "dielectric response", "method": {"name": "r²SCAN perturbation theory for the field, and r²SCAN+rVV10 finite displacements for the vibrations, at 0 K", "program": "dft"}, "notes": ["In our tests on crystals that have gaps under 1.5 eV and no Pb or Bi, the electronic permittivity was up to 40% off.", "The indices and the reflectance, at normal incidence, hold well below the gap and above the vibrations, and the polarisability is by Clausius and Mossotti's relation. A single permittivity is a mean over directions, and the single index and the reflectance follow from the mean electronic permittivity. The principal indices are listed lowest first, and the birefringence is their spread.", "Tensors have x along a and y in the plane of a and b, and a Born tensor is that of the atom at its site's listed position, with a row for each direction of the field. An element's sites are numbered in the structure's order.", "The listed frequencies are harmonic, at Γ and transverse, with each degenerate set given once. Stability away from Γ wasn't calculated.", "The static permittivity is for a cell that keeps its shape, so it leaves out any part from a piezoelectric strain."], "caution": "Some of these results are doubtful; see the notes after them.", "values": {"static_permittivity": 12.3, "electronic_permittivity": 12.1, "ionic_permittivity": 0.15, "refractive_index": 3.48, "principal_refractive_indices": [2.463, 3.893, 3.893], "birefringence": 1.43, "reflectance_below_the_gap": 0.307, "electronic_polarisability_Å3_per_formula_unit": 21.1, "static_permittivity_tensor": [[15.4, 0, 0], [0, 15.4, 0], [0, 0, 6.1]], "electronic_permittivity_tensor": [[15.2, 0, 0], [0, 15.2, 0], [0, 0, 6.07]], "born_charges_e": [{"site": "Mo1", "mean": -0.74, "tensor": [[-0.84, 0, 0], [0, -0.84, 0], [0, 0, -0.55]]}, {"site": "Mo2", "mean": -1.36, "tensor": [[-1.74, 0, 0], [0, -1.74, 0], [0, 0, -0.6]]}, {"site": "Mo3", "mean": -0.74, "tensor": [[-0.83, 0, 0], [0, -0.83, 0], [0, 0, -0.56]]}, {"site": "Se", "mean": 0.67, "tensor": [[0.87, 0, 0], [0, 0.87, 0], [0, 0, 0.27]]}, {"site": "S1", "mean": 0.37, "tensor": [[0.42, 0, 0], [0, 0.42, 0], [0, 0, 0.27]]}, {"site": "S2", "mean": 0.39, "tensor": [[0.42, 0, 0], [0, 0.42, 0], [0, 0, 0.32]]}, {"site": "S3", "mean": 0.37, "tensor": [[0.42, 0, 0], [0, 0.42, 0], [0, 0, 0.27]]}], "infrared_active_frequencies_cm-1": [19, 30, 34, 52, 282, 294, 362, 378, 379, 411, 465, 468], "permittivity_that_each_adds": [0.0, 0.0, 0.0, 0.0, 0.0, 0.09, 0.0, 0.03, 0.02, 0.0, 0.01, 0.0], "other_optical_frequencies_cm-1": [22, 38, 172, 248, 282, 283, 378, 409, 413, 467], "highest_polar_longitudinal_frequency_cm-1": 468}, "structure": {"cell": {"a": 3.204, "c": 25.206}, "sites": [["Mo", "1a", 0, 0, 0], ["Mo", "1b", 0, 0, 0.5], ["Mo", "2h", "1/3", "2/3", 0.2456], ["Se", "2h", "1/3", "2/3", 0.4328], ["S", "2g", 0, 0, 0.1843], ["S", "2g", 0, 0, 0.307], ["S", "2h", "1/3", "2/3", 0.0613]], "relaxed_in": "r²SCAN+rVV10", "starting_structure": "a calculated one from the Alexandria database"}, "ground_state": {"method": "r²SCAN+rVV10", "program": "dft", "energy_above_hull_meV_per_atom": 9, "magnetic_order": "none"}, "notes_on_the_results": {"notes": ["The least direct gap is only 0.98 eV in r²SCAN, whose gaps are usually too narrow, so the electronic permittivity and the figures that follow from it may be too large. In our tests r²SCAN's ε∞ was 7% above measurement in GaAs, but 29% in Cu₂O, whose band edge has d states.", "Of the 0.15 that the ions add to the mean permittivity, 0.09 comes from the vibration at 294 cm⁻¹ (kinetic energy 62% Mo and 38% Se), 0.03 from that at 378 cm⁻¹ (60% S and 40% Mo) and 0.02 from that at 379 cm⁻¹ (60% S and 40% Mo). The polar vibrations' mean frequency, weighted by what each adds and taken over inverse squares, is 326 cm⁻¹. That leaves out those under 294 cm⁻¹, which together add under 0.01.", "The lowest optical vibration's kinetic energy is 48% Mo, 33% Se and 19% S, and the highest one's 61% S and 39% Mo.", "The lowest frequency is too near zero to tell whether the crystal would distort, since for such a vibration a real one under 20 cm⁻¹ can't be told from an imaginary one.", "The remaining notes are on the crystal's structure and ground state.", "The crystal's relaxation began in space group P3m1 with 12 atoms in the primitive cell, and ended within 0.03 Å of the higher symmetry of space group P-6m2.", "At its size, the gap in r²SCAN+rVV10 is typically 20 to 40% too narrow, by our tests, and can be under half the real one."], "on_the_method": {"known_error": "In our tests against measurements, in r²SCAN, electronic permittivities over 5, in transition metals' compounds, were typically 16% too high (12 crystals), and static ones under 20 in those compounds were 13% off (10, mostly measured at room temperature)."}}, "run_times": {"this_property": ["r²SCAN+rVV10 finite-difference Γ-point phonons with their ground state (12 atoms, 200 k-points): 2.1 min on 16 vCPUs (AMD EPYC).", "r²SCAN DFPT permittivity and Born charges with their ground state (12 atoms, 200 k-points, 200-point k-mesh for the density and further k-points of its own for the field's response): 32 s on 16 vCPUs (AMD EPYC).", "Together these used 42 vCPU-minutes."]}}